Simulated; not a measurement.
{"formula": "BiGaO3", "space_group": "Cm", "property": "spin–orbit splittings at the band edges", "method": {"name": "r²SCAN with spin–orbit coupling", "program": "dft", "known_error": "In our tests on 11 semiconductors with no atom heavier than tellurium, r²SCAN's split-off energies were typically 5% under the measured ones (in Carrier and Wei, arXiv:cond-mat/0403409), while its gaps are usually too narrow, and its spin splittings have had only one test against measurement (Sakano et al., arXiv:1205.3005)."}, "notes": ["The bands, and so the gap, were made self-consistent with spin–orbit coupling, with no atom moved.", "Coordinates of k are in the reciprocal axes of the conventional cell.", "The remaining notes are on the crystal's structure and ground state.", "With spin–orbit coupling a gap in r²SCAN is usually too narrow, so it needn't be nearer the real one than the gap without."], "caution": "The crystal's structure or ground state is in some doubt; see the notes after the results.", "values": {"r²SCAN_gap_without_the_coupling_eV": 2.67, "r²SCAN_gap_with_the_coupling_eV": 2.38, "valence_top_at": "near k = (0.49, 0.49, −0.02)", "conduction_bottom_at": "near k = (0, 0, 0.48)", "valence_spin_splitting_meV": 18, "valence_spin_splitting_coefficient_α_eV_Å": 0.35, "conduction_spin_splitting_meV": 22, "conduction_spin_splitting_coefficient_α_eV_Å": 0.4}, "structure": {"cell": {"a": 5.256, "b": 5.232, "c": 4.744, "beta": 92.81}, "sites": [["Bi", "2a", 0, 0, 0], ["Ga", "2a", 0.4519, 0, 0.5629], ["O", "2a", 0.4249, 0, 0.178], ["O", "4b", 0.1993, 0.247, 0.6998]], "relaxed_in": "r²SCAN", "starting_structure": "a calculated one from the Open Quantum Materials Database"}, "ground_state": {"method": "r²SCAN", "program": "dft", "energy_above_hull_meV_per_atom": 28, "magnetic_order": "none"}, "notes_on_the_results": {"notes": ["Without the coupling, neither edge is a threefold level that lies clear of the other bands, so no split-off energy is given.", "Spins at the valence edge: the band's two branches lie 18 meV apart. The edge lies 0.037 Å⁻¹ from the zone-boundary point k = (0.5, 0.5, 0), where time reversal makes them meet, and 4.4 meV higher than the band there. Near that point they part by 2αk, with a linear coefficient α of 0.35 eV Å roughly along [1 2 0], 0.18 roughly along [3 −2 1], and next to nothing at right angles to both. The edge's offset is partly in a direction with less splitting, and parts the levels only as 0.027 Å⁻¹ would at the largest α. The spins mix Rashba's pattern with Dresselhaus's. Their component along any one axis makes up at most 78% of their squared length, with each direction of k weighted by its splitting squared. The points that are equivalent to it, or nearly, have other axes, and over them all the share is 67%. Rashba's pattern makes up 84% of the spins' squared length, with the same weights.", "Spins at the conduction edge: the band's two branches lie 22 meV apart. The edge lies 0.028 Å⁻¹ from the zone-boundary point k = (0, 0, 0.5), where time reversal makes them meet, and 5.1 meV lower than the band there. Near that point they part by 2αk, with a linear coefficient α of 0.40 eV Å roughly along [0 0 1], 0.18 along [0 1 0], and next to nothing at right angles to both. The spins mix Rashba's pattern with Dresselhaus's. Their component along any one axis makes up at most 82% of their squared length, with each direction of k weighted by its splitting squared. Rashba's pattern makes up 66% of the spins' squared length, with the same weights.", "The remaining notes are on the crystal's structure and ground state.", "The crystal's relaxation moved far from the starting structure.", "Another structure of this formula, a measured one (COD 4002370) in space group Pcca, lies 13 meV per atom below the crystal.", "Without spin–orbit coupling, a wide gap in r²SCAN of an oxide of Bi is typically within about 10% of the measured edge of absorption."]}, "run_times": {"this_property": ["r²SCAN+SOC single point with band energies (5 atoms, 144 k-points, with a search for the band edges over many further k-points): 11 s on 16 vCPUs (AMD EPYC)."]}}